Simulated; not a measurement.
{"formula": "CdGeAs2", "space_group": "I-42d", "property": "the elastic constants, and the bulk, shear and Young's moduli", "method": {"name": "small strains, starting from the crystal as relaxed in vdW-DF-cx", "program": "VASP 6.6.1", "run_in": "vdW-DF-cx", "as_run": ["VASP strained the relaxed crystal, in vdW-DF-cx."], "in_general": "The cell is strained slightly along each independent direction, its atoms are relaxed, and the elastic constants are read from the stresses, in the ground state's own method and magnetic order. The moduli are Hill's means for a dense polycrystal at 0 K. They say how a perfect crystal gives at first, and nothing of when it yields or breaks. Our DFT code, VASP or ABINIT gives the forces and stresses, and our own scripts fit the constants to them. Outside our DFT code they also relax the atoms, and they correct VASP's stress for its cutoff."}, "notes": ["VASP strained the relaxed crystal, in vdW-DF-cx."], "values": {"bulk_modulus_in_GPa": 59, "shear_modulus_in_GPa": 28, "Young's_modulus_in_GPa": 71}, "structure": {"cell": {"a": 5.969, "c": 11.285}, "sites": [["Cd", "4a", 0, 0, 0], ["Ge", "4b", 0, 0, 0.5], ["As", "8d", 0.2758, 0.25, 0.125]], "relaxed_in": "vdW-DF-cx", "starting_structure": "a calculated one from the Materials Project"}, "notes_on_the_results": {"notes": ["Elastic constants in GPa (atoms relaxed under strains of about 1%, x along a and y in the plane of a and b): C₁₁ = 86.2, C₁₂ = 45.9, C₁₃ = 47.7, C₃₃ = 75.9, C₄₄ = 37.8, C₆₆ = 35.9.", "A polycrystal, by Hill's mean: bulk modulus 58.9 GPa, shear modulus 27.5 GPa, Young's modulus 71.5 GPa, Poisson's ratio 0.30."]}, "run_times": {"this_calculation": ["The learned potential PET-OMat, finite-difference Hessian to precondition DFT's relaxation, 4 runs (8 atoms): 12 s each on 4 vCPUs (AMD EPYC), summing to 48 s.", "VASP, vdW-DF-cx relaxation in a fixed cell for the elastic constants, 4 runs (8 atoms, 12×12×12 k-mesh, 3 steps): 14 to 70 min each on 16 vCPUs, summing to 2.5 h.", "Together these used 40 vCPU-hours."]}}